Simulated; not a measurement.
{"series": "Scattering at the faces of Mo (bcc), with three quarters of a further layer, on random sites", "what_changes": "the face", "about": "These values are gathered from the members' own records, and the series may have further members that aren't given here. A pair of members is compared in the methods that have both. The methods disagree on it if two put it in opposite orders, each by more than any stated margin, and it's otherwise too close to tell if one is within that margin. Signs are counted likewise. A percentage is null where the mean size is within the margin. Agreement between methods doesn't show that they're right.", "quantities": [{"quantity": "drift_lost", "methods_and_checks": ["Plane-wave PAW DFT in the DFT code gave the probabilities with which the face reflects each Bloch state at the Fermi level of a half-infinite crystal into each other one. Boltzmann's equation then gave what that costs a current along the face, with the crystal's own band velocities and one mean free path for all states. Nothing is fitted. Structures were relaxed in r²SCAN (with rVV10 under a sheet), in cells about 1 nm wide, but for steps and ordered layers. A learned potential first relaxed any defects and roughness, and annealed or melted any cover that was laid at random, which may have ordered. All methods share those structures. Faces and their endings were chosen by their geometry, and not by their energies. drift_lost is 0 for a face that keeps every electron's velocity along it, and 1 for a diffuse one, and it passes 1 where electrons are turned back. One minus it is the specularity that gives a thick film the same resistivity under Fuchs' boundary condition on this crystal's own Fermi surface. That isn't the one that the free-electron formula would fit, nor the share that keeps its wavevector. The added resistivity times the thickness is for one such face on a film that is much thicker than the mean free path, and doesn't depend on that path. Both are means over the current's directions in the face, unless one is named. A point defect's cross-section is the rise in drift_lost over the flat bare face's, times the area for each defect. The atoms are frozen. Left out are roughness on scales beyond the cell, any conduction by surface states or by a covering layer itself, collisions while an electron lingers at the face, and a thin film's own quantised bands. This method missed its lab check. The main method differed from 14 measured rises in resistivity of thin single-crystal films, of 6 elemental metals, by a factor of 1.8 on average (all too low), with a guessed roughness or cover and the other face diffuse. In the one magnet it was over fourfold too low. It differed from 12 measured effects of covering or roughening a face by a factor of 2.0 on average, and on differences between one metal's covers did hardly better than predicting none. Nearly all of those measurements are from one laboratory. No compound has a firm check. Earlier calculations of scattering at faces missed too. For adsorbates in eight small cells, a cutoff of 570 eV, a thicker slab and a denser self-consistent mesh each moved drift_lost by at most 1.5%, four times the summed k-points by at most 3% (but one bare face's by 7%), and a deeper and finer relaxation by at most 6%. Cells 1.5 times as wide moved it by at most 3% for four rough faces and by +13% for an oxidised one, and raised four lone adsorbates' cross-sections by 0 to 23%. A smearing of 0.2 eV can itself change a face's reflections. Quantum wave packets, in tight-binding models fitted to DFT, were run on wide unrelaxed films 4 to 10 nm thick, with a lifetime of 15 fs. Their rise over the bulk's resistivity was the following multiple of this model's for the same finite film: 1.07 to 1.4 for rough Cu(111) and Cu(100), 1.4 to 1.6 for rough Rh(111), 1.6 to 2.4 for rough Mo(100), 0.8 to 0.9 for flat Cu(111), 1.2 to 1.3 for flat Rh(111), and 1.6 to 1.9 for flat Mo(100). On flat Cu(100) they gave a rise of 2 to 4%, where this model gives under 0.5%."], "members": [{"member": "Mo(110)", "note": "A whole layer of the conductor is 2.23 Å thick. Its two samples' drift_lost differs by 0.06.", "r²SCAN": 0.672, "PBEsol": 0.692, "LAK": 0.669}, {"member": "Mo(100)", "note": "A whole layer of the conductor is 1.58 Å thick. In this cell the flat bare face is reconstructed, with its outermost atoms 0.25 Å rms off the crystal's period. It may differ in another cell or when warm.", "r²SCAN": 0.829, "PBEsol": 0.812, "LAK": 0.838}, {"member": "Mo(211)", "note": "A whole layer of the conductor is 1.29 Å thick.", "r²SCAN": 0.745, "PBEsol": 0.758, "LAK": 0.748}], "agreement": {"margin": 0.02, "all methods": {"on_each_member's_sign": {"agree": 3, "disagree": 0}, "on_each_pair's_order": {"agree": 3, "disagree": 0}}, "PBEsol against r²SCAN": {"on_each_member's_sign": {"agree": 3, "disagree": 0}, "on_each_pair's_order": {"agree": 3, "disagree": 0}, "mean_difference": 0.00533, "mean_absolute_difference_as_percent_of_the_mean_size": 2.2, "mean_absolute_difference_in_changes_between_members_as_percent_of_their_mean_size": 23.6}, "LAK against r²SCAN": {"on_each_member's_sign": {"agree": 3, "disagree": 0}, "on_each_pair's_order": {"agree": 3, "disagree": 0}, "mean_difference": 0.003, "mean_absolute_difference_as_percent_of_the_mean_size": 0.7, "mean_absolute_difference_in_changes_between_members_as_percent_of_their_mean_size": 7.6}}}, {"quantity": "one face's added resistivity times the film's thickness, in µΩ cm nm", "methods_and_checks": ["Plane-wave PAW DFT in the DFT code gave the probabilities with which the face reflects each Bloch state at the Fermi level of a half-infinite crystal into each other one. Boltzmann's equation then gave what that costs a current along the face, with the crystal's own band velocities and one mean free path for all states. Nothing is fitted. Structures were relaxed in r²SCAN (with rVV10 under a sheet), in cells about 1 nm wide, but for steps and ordered layers. A learned potential first relaxed any defects and roughness, and annealed or melted any cover that was laid at random, which may have ordered. All methods share those structures. Faces and their endings were chosen by their geometry, and not by their energies. drift_lost is 0 for a face that keeps every electron's velocity along it, and 1 for a diffuse one, and it passes 1 where electrons are turned back. One minus it is the specularity that gives a thick film the same resistivity under Fuchs' boundary condition on this crystal's own Fermi surface. That isn't the one that the free-electron formula would fit, nor the share that keeps its wavevector. The added resistivity times the thickness is for one such face on a film that is much thicker than the mean free path, and doesn't depend on that path. Both are means over the current's directions in the face, unless one is named. A point defect's cross-section is the rise in drift_lost over the flat bare face's, times the area for each defect. The atoms are frozen. Left out are roughness on scales beyond the cell, any conduction by surface states or by a covering layer itself, collisions while an electron lingers at the face, and a thin film's own quantised bands. This method missed its lab check. The main method differed from 14 measured rises in resistivity of thin single-crystal films, of 6 elemental metals, by a factor of 1.8 on average (all too low), with a guessed roughness or cover and the other face diffuse. In the one magnet it was over fourfold too low. It differed from 12 measured effects of covering or roughening a face by a factor of 2.0 on average, and on differences between one metal's covers did hardly better than predicting none. Nearly all of those measurements are from one laboratory. No compound has a firm check. Earlier calculations of scattering at faces missed too. For adsorbates in eight small cells, a cutoff of 570 eV, a thicker slab and a denser self-consistent mesh each moved drift_lost by at most 1.5%, four times the summed k-points by at most 3% (but one bare face's by 7%), and a deeper and finer relaxation by at most 6%. Cells 1.5 times as wide moved it by at most 3% for four rough faces and by +13% for an oxidised one, and raised four lone adsorbates' cross-sections by 0 to 23%. A smearing of 0.2 eV can itself change a face's reflections. Quantum wave packets, in tight-binding models fitted to DFT, were run on wide unrelaxed films 4 to 10 nm thick, with a lifetime of 15 fs. Their rise over the bulk's resistivity was the following multiple of this model's for the same finite film: 1.07 to 1.4 for rough Cu(111) and Cu(100), 1.4 to 1.6 for rough Rh(111), 1.6 to 2.4 for rough Mo(100), 0.8 to 0.9 for flat Cu(111), 1.2 to 1.3 for flat Rh(111), and 1.6 to 1.9 for flat Mo(100). On flat Cu(100) they gave a rise of 2 to 4%, where this model gives under 0.5%."], "members": [{"member": "Mo(110)", "note": "A whole layer of the conductor is 2.23 Å thick. Its two samples' drift_lost differs by 0.06.", "r²SCAN": 7.09, "PBEsol": 7.1, "LAK": 7.28}, {"member": "Mo(100)", "note": "A whole layer of the conductor is 1.58 Å thick. In this cell the flat bare face is reconstructed, with its outermost atoms 0.25 Å rms off the crystal's period. It may differ in another cell or when warm.", "r²SCAN": 10.61, "PBEsol": 9.94, "LAK": 11.27}, {"member": "Mo(211)", "note": "A whole layer of the conductor is 1.29 Å thick.", "r²SCAN": 8.54, "PBEsol": 8.44, "LAK": 8.87}], "agreement": {"margin": 0.3, "all methods": {"on_each_member's_sign": {"agree": 3, "disagree": 0}, "on_each_pair's_order": {"agree": 3, "disagree": 0}}, "PBEsol against r²SCAN": {"on_each_member's_sign": {"agree": 3, "disagree": 0}, "on_each_pair's_order": {"agree": 3, "disagree": 0}, "mean_difference": -0.253, "mean_absolute_difference_as_percent_of_the_mean_size": 3.0, "mean_absolute_difference_in_changes_between_members_as_percent_of_their_mean_size": 19.3}, "LAK against r²SCAN": {"on_each_member's_sign": {"agree": 3, "disagree": 0}, "on_each_pair's_order": {"agree": 3, "disagree": 0}, "mean_difference": 0.393, "mean_absolute_difference_as_percent_of_the_mean_size": 4.5, "mean_absolute_difference_in_changes_between_members_as_percent_of_their_mean_size": 13.4}}}]}